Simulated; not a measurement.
{"film": "amorphous In–Ga oxide (In:Ga = 1:1)", "defect": "one added H", "method": "Plane-wave PAW DFT in VASP 6.6.1, with the potentials In_d, Ga_d_GW, Zn, O and H, at 450 eV, in a periodic amorphous cell of about 72 metal atoms, made self-consistent at the one k-point (¼, ¼, ¼). Each run begins with a rough one in PBEsol, which in a charged cell gives a BRMIX warning, as it starts from neutral atoms. Every run is a single point at a structure that r²SCAN relaxed in our DFT code, in a cell that a learned potential had quenched. A defect's structure is a minimum from a search about one site. It needn't be the lowest there, nor its charge the stable one. The cell has one defect for about 100 O, and a uniform background cancels any charge. Its O are matched to the perfect film's by the least movement, which also names any vacant site, and a distance from the defect is from the nearest of that site and its H. r²SCAN and LAK are meta-GGAs, and HSE06 is a screened hybrid. A quadrupole coupling, as NMR sees it, is C_Q = eQV_zz/h, where V_zz is the largest principal value in size of the electric field gradient at the nucleus, with the atoms at rest and no spin. η is that tensor's asymmetry, from 0 to 1, and near 1 the sign of C_Q means little. Q is 2.85783 for ²H, −25.58 for ¹⁷O, 772 for ¹¹⁵In, 107 for ⁷¹Ga and 122 for ⁶⁷Zn, in mb (Pyykkö, Mol. Phys. 116, 1328, 2018), the last good to 8%. The cores are frozen, so their polarisation is left out. The atoms described are any H, any hydroxyl's O, the nearest metal to any H on metal and, where electrons are trapped, the nearby metal or pair of metals whose spheres gain most s electrons in r²SCAN. Beside an H, those must also match the metals that hold the electrons in our DFT code. If that leaves no O or no metal, the most changed one is added, which is that within 4 Å whose 1s level the defect moves most, up or down. In, Ga and Zn count as bonded to O within 2.65, 2.35 and 2.5 Å, and to H within 2.45, 2.2 and 2.25, and H to O within 1.3.", "film's_making": "The film is modelled by 8 cubic, periodic and stoichiometric cells of 180 atoms, with no surface and no hydrogen of their own. A learned potential cooled each from a melt, at 10 K/ps from 1,900 to 700 K, at no pressure. r²SCAN relaxed the cells to zero pressure, though a cube keeps a shear stress of about 1 GPa, and aged them: it put a vacancy (neutral, and +2) or a proton at each O, or a hydride beside each metal atom, relaxed, undid that and relaxed again, and kept any form that was over 0.04 eV lower with no O–O or metal–metal bond. A wider search can still find lower ones. A sputtered or ALD film isn't made so, and its structure may differ.", "known_errors": "Against PySCF's r²SCAN with all electrons in 11 small molecules, the gradients at In, Ga and Zn were on average 10 to 12% too small with the usual potentials, and 2 to 4% with semicore ones, which free the next s and p shells. With either they were about 4% too small at O, and 3% too large at H. In four cells of amorphous InGaZnO₄, semicore potentials raised In's by 10%, Ga's by 9% and Zn's by 4%. No value here is corrected for that. In five defects' cells with the usual potentials, a cutoff of 600 eV or four k-points moved an element's in r²SCAN by under 1% on average. No larger cell was tried, and no second code has repeated a film.", "lab_check": "Against seven measured couplings of Zn, Ga and O in crystalline oxides and hydroxides, r²SCAN's median miss was 20%, which misses our bar of 15%, LAK's 20% and HSE06's 18%. r²SCAN's were 20 to 26% too small at three Ga, 43% at the one Zn, and up to 17% too large at three O. With semicore potentials, which we tried afterwards, its median miss was 18%. We found none at In or H, or in a film.", "series": "Quadrupole couplings: added H atoms in amorphous In–Ga oxide (In:Ga = 1:1)", "cell": {"name": "cell 3, site 111", "atoms_with_no_defect": "In36 Ga36 O108", "side_Å": 13.2, "film's_density_g/cm³": 6.02}, "charge": "−1", "hydrogen_is": "a hydroxyl", "atoms_within_4_Å_of_the_defect_or_described_below,_by_their_numbers_in_this_cell,_xyz_in_Å": "H 180: 0.00 0.00 0.00; O 167: -0.62 -0.52 -0.54; O 147: 1.85 1.29 -0.08; Ga 66: -2.39 -0.25 0.22; In 31: -0.13 -0.15 -2.60; O 83: -1.76 -1.01 1.72; O 132: -0.34 1.83 -1.93; Ga 44: 0.84 2.70 -0.72; O 111: -2.44 1.60 0.04; O 131: 0.87 -0.65 2.76; Ga 42: 0.17 -2.73 -1.15; Ga 55: 2.12 -2.25 0.21; In 21: 2.29 0.86 1.99; In 11: -0.39 -2.62 2.11; O 170: -1.01 -2.11 -2.55; O 145: 3.35 -0.88 0.70; Ga 54: -2.14 2.33 -1.63; O 102: -0.89 -3.48 0.18; O 113: 1.51 -1.35 -2.98; O 165: 0.18 3.68 0.70; In 4: 3.69 0.49 -0.89; O 79: -3.67 -1.16 -0.69", "about_this_form": ["Its H is bonded as at charge +1, and metals nearby trap the two further electrons. Except in Ga-rich films with no In, such forms nearly always lie over their site's form at +1 in HSE06, even with the Fermi level at the conduction edge.", "The film doesn't go back once this defect is undone, so its changes include a lasting rearrangement."], "nuclei": [{"nucleus": "²H of atom 180", "is": "a hydroxyl's H", "neighbours_(and_how_many_O_each_metal_has)": "nearest O at 0.970 and 2.25 Å; its O has Ga at 1.94 Å (4 O), In at 2.15 Å (5 O)", "C_Q_MHz": {"r²SCAN": 0.285, "LAK": 0.285, "HSE06": 0.286}, "η": {"r²SCAN": 0.04, "LAK": 0.04, "HSE06": 0.04}}, {"nucleus": "¹⁷O of atom 167", "is": "a hydroxyl's O", "neighbours_(and_how_many_O_each_metal_has)": "Ga at 1.94 Å (4 O), In at 2.15 Å (5 O); H at 0.970 Å", "from_the_defect_Å": 0.97, "in_the_perfect_film": "Ga at 1.80 Å (4 O), Ga at 1.93 Å (4 O), In at 2.24 Å (5 O)", "moved_from_there_Å": 1.66, "in_the_perfect_film_in_r²SCAN": {"C_Q_MHz": 4.48, "η": 0.9}, "C_Q_MHz": {"r²SCAN": -6.79, "LAK": -7.11, "HSE06": -6.76}, "η": {"r²SCAN": 0.68, "LAK": 0.61, "HSE06": 0.71}}, {"nucleus": "⁷¹Ga of atom 55", "is": "a metal with a share of the trapped electrons", "neighbours": "O at 1.88, 1.90 and 1.96 Å; nearest metal Ga at 2.43 Å", "from_the_defect_Å": 3.1, "in_the_perfect_film": "O at 1.80, 1.85, 1.86 and 1.89 Å; nearest metal In at 3.04 Å", "moved_from_there_Å": 0.15, "s_electrons_gained_in_r²SCAN": 0.13, "in_the_perfect_film_in_r²SCAN": {"C_Q_MHz": -17.8, "η": 0.69}, "C_Q_MHz": {"r²SCAN": -29.5, "LAK": -31.1, "HSE06": -30.9}, "η": {"r²SCAN": 0.26, "LAK": 0.25, "HSE06": 0.26}}, {"nucleus": "⁷¹Ga of atom 42", "is": "a metal with a share of the trapped electrons", "neighbours": "O at 1.86, 1.91 and 1.93 Å; nearest metal Ga at 2.43 Å", "from_the_defect_Å": 2.97, "in_the_perfect_film": "O at 1.78, 1.84, 1.85 and 1.93 Å; nearest metal In at 2.95 Å", "moved_from_there_Å": 0.7, "s_electrons_gained_in_r²SCAN": 0.06, "in_the_perfect_film_in_r²SCAN": {"C_Q_MHz": -21.7, "η": 0.94}, "C_Q_MHz": {"r²SCAN": 16.8, "LAK": -17.8, "HSE06": 17.5}, "η": {"r²SCAN": 0.94, "LAK": 0.99, "HSE06": 0.95}}], "other_atoms_within_4_Å": {"columns": "the atom (and its neighbours), its distance from the defect in Å, C_Q in MHz in the perfect film in r²SCAN, the same here in r²SCAN, LAK and HSE06, and η here in r²SCAN", "rows": ["O 147 (In2Ga) 2.26 5.40 4.53 4.23 4.77 0.50", "Ga 66 (4 O) 2.41 29.9 30.2 30.4 31.0 0.26", "In 31 (5 O) 2.61 -311 -206 -204 -220 0.85", "O 83 (InGa2) 2.66 5.14 4.48 4.06 4.76 0.52", "O 132 (InGa2) 2.68 6.33 5.56 5.30 5.68 0.36", "Ga 44 (4 O) 2.92 -14.5 17.3 17.3 17.9 0.53", "O 111 (InGa2) 2.92 5.72 5.74 5.34 5.97 0.46", "O 131 (In4) 2.96 2.91 2.74 2.60 2.83 0.50", "In 21 (6 O) 3.15 149 -122 -121 -129 0.96", "In 11 (6 O) 3.39 -183 -186 -183 -195 0.47", "O 170 (In2Ga) 3.46 3.75 2.67 2.46 2.80 0.61", "O 145 (In3Ga) 3.53 2.88 2.80 2.71 2.84 0.45", "Ga 54 (4 O) 3.56 18.7 16.1 16.1 16.7 0.78", "O 102 (InGa2) 3.59 3.90 3.68 3.44 3.89 0.58", "O 113 (In2Ga) 3.60 5.63 4.07 3.88 4.30 0.66", "O 165 (In3Ga) 3.75 -1.98 -2.20 -2.01 -2.36 0.38", "In 4 (5 O) 3.83 -151 -157 -156 -164 0.13", "O 79 (InGa2) 3.91 5.16 5.53 5.13 5.74 0.33"]}, "run_times": ["r²SCAN ground state, with core levels and field gradients, in VASP, 2 runs (180 to 181 atoms): 501 to 791 s each on 16 vCPUs (AMD EPYC, Intel Xeon).", "LAK ground state, with core levels and field gradients, in VASP (181 atoms): 1,049 s on 16 vCPUs (AMD EPYC).", "HSE06 ground state, with core levels and field gradients, in VASP (181 atoms): 3,629 s on 16 vCPUs (Intel Xeon)."]}